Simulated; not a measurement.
{"formula": "Li2(BH4)(NH2)", "space_group": "R-3", "property": "infrared spectrum", "method": {"name": "r²SCAN, from the harmonic vibrations at Γ and the Born charges", "program": "dft", "known_error": "In our tests of r²SCAN on 200 measured infrared and Raman lines of 41 crystals, half of the frequencies were within 1.6% and nine in ten within 7%, soft ones worst, but no intensity was compared with a measurement."}, "notes": ["By symmetry, the optical modes are 30Ag + 30Eg, seen in Raman spectra alone; and 29Au + 29Eu, seen in infrared spectra alone.", "Only a few kinds of bond are examined in naming a mode's motion, so it may also stretch others.", "The lines are at their harmonic, transverse frequencies. Stability away from Γ wasn't calculated. Intensities are areas, averaged over directions and for a mole of the formula as it's written. A relative one has the largest as 100, and is null where symmetry forbids the line. Brackets give the direction of the field that is absorbed. Only the main shares of the kinetic energy are given.", "Harmonic stretches of bonds to H lie several per cent above the real ones.", "The remaining notes are on the crystal's structure and ground state.", "The gap in r²SCAN is typically 20 to 30% too narrow, by our tests."], "caution": "Some of these results are doubtful; see the notes after them.", "structure": {"cell": {"a": 14.282, "c": 8.998}, "sites": [["Li", "18f", 0.0316, 0.1483, 0.0831], ["Li", "18f", 0.0455, 0.6045, 0.8872], ["B", "18f", 0.0094, 0.4198, 0.844], ["N", "18f", 0.0292, 0.1566, 0.8537], ["H", "18f", 0.0082, 0.7249, 0.8898], ["H", "18f", 0.0096, 0.5253, 0.2412], ["H", "18f", 0.0141, 0.7568, 0.4412], ["H", "18f", 0.0366, 0.1309, 0.7508], ["H", "18f", 0.0679, 0.4745, 0.946], ["H", "18f", 0.0892, 0.2357, 0.8526]], "relaxed_in": "r²SCAN", "starting_structure": "a calculated one from the Materials Project"}, "values": {"infrared_active_lines": 58, "strongest_line_cm-1": 2418, "its_intensity_km_per_mol": 379, "total_intensity_km_per_mol": 2831, "highest_polar_longitudinal_frequency_cm-1": 3490, "lines": [{"frequency_cm-1": 95, "symmetry": "Au (∥ c)", "relative_intensity": 1, "raman_active": false, "kinetic_energy": "B 39%, Li 24%, H 20%"}, {"frequency_cm-1": 98, "symmetry": "Eg", "relative_intensity": null, "raman_active": true, "kinetic_energy": "N 49%, H 28%, Li 20%", "motion": "shifts NH₂ groups"}, {"frequency_cm-1": 117, "symmetry": "Ag", "relative_intensity": null, "raman_active": true, "kinetic_energy": "B 49%, H 29%", "motion": "shifts BH₄ groups"}, {"frequency_cm-1": 121, "symmetry": "Eu (⊥ c)", "relative_intensity": 2, "raman_active": false, "kinetic_energy": "H 37%, N 25%, Li 19%"}, {"frequency_cm-1": 127, "symmetry": "Eg", "relative_intensity": null, "raman_active": true, "kinetic_energy": "N 43%, Li 34%"}, {"frequency_cm-1": 131, "symmetry": "Ag", "relative_intensity": null, "raman_active": true, "kinetic_energy": "H 44%, N 28%, Li 19%"}, {"frequency_cm-1": 139, "symmetry": "Eu (⊥ c)", "relative_intensity": 0, "raman_active": false, "kinetic_energy": "Li 30%, H 27%, B 26%"}, {"frequency_cm-1": 149, "symmetry": "Ag", "relative_intensity": null, "raman_active": true, "kinetic_energy": "Li 32%, B 27%, N 25%"}, {"frequency_cm-1": 154, "symmetry": "Au (∥ c)", "relative_intensity": 0, "raman_active": false, "kinetic_energy": "B 45%, H 23%, Li 18%", "motion": "shifts BH₄ groups"}, {"frequency_cm-1": 168, "symmetry": "Eg", "relative_intensity": null, "raman_active": true, "kinetic_energy": "B 48%, H 34%", "motion": "shifts BH₄ groups"}, {"frequency_cm-1": 172, "symmetry": "Au (∥ c)", "relative_intensity": 0, "raman_active": false, "kinetic_energy": "N 34%, H 30%, Li 26%"}, {"frequency_cm-1": 193, "symmetry": "Eu (⊥ c)", "relative_intensity": 13, "raman_active": false, "kinetic_energy": "B 52%, H 27%, Li 15%", "motion": "shifts BH₄ groups"}, {"frequency_cm-1": 200, "symmetry": "Ag", "relative_intensity": null, "raman_active": true, "kinetic_energy": "Li 51%, H 31%, B 17%"}, {"frequency_cm-1": 200, "symmetry": "Au (∥ c)", "relative_intensity": 0, "raman_active": false, "kinetic_energy": "N 36%, H 35%, Li 18%"}, {"frequency_cm-1": 202, "symmetry": "Eg", "relative_intensity": null, "raman_active": true, "kinetic_energy": "B 38%, Li 35%, H 20%"}, {"frequency_cm-1": 223, "symmetry": "Au (∥ c)", "relative_intensity": 4, "raman_active": false, "kinetic_energy": "Li 81%"}, {"frequency_cm-1": 230, "symmetry": "Eg", "relative_intensity": null, "raman_active": true, "kinetic_energy": "Li 56%, H 31%"}, {"frequency_cm-1": 231, "symmetry": "Eu (⊥ c)", "relative_intensity": 6, "raman_active": false, "kinetic_energy": "Li 42%, H 31%, B 21%"}, {"frequency_cm-1": 241, "symmetry": "Ag", "relative_intensity": null, "raman_active": true, "kinetic_energy": "Li 29%, H 27%, B 23%"}, {"frequency_cm-1": 248, "symmetry": "Au (∥ c)", "relative_intensity": 32, "raman_active": false, "kinetic_energy": "Li 61%, B 21%, H 17%"}, {"frequency_cm-1": 250, "symmetry": "Ag", "relative_intensity": null, "raman_active": true, "kinetic_energy": "Li 40%, B 39%, H 18%"}, {"frequency_cm-1": 254, "symmetry": "Eu (⊥ c)", "relative_intensity": 1, "raman_active": false, "kinetic_energy": "H 45%, Li 30%"}, {"frequency_cm-1": 261, "symmetry": "Eg", "relative_intensity": null, "raman_active": true, "kinetic_energy": "B 34%, Li 30%, H 19%"}, {"frequency_cm-1": 271, "symmetry": "Eg", "relative_intensity": null, "raman_active": true, "kinetic_energy": "Li 43%, H 30%, N 16%"}, {"frequency_cm-1": 281, "symmetry": "Ag", "relative_intensity": null, "raman_active": true, "kinetic_energy": "Li 39%, N 35%"}, {"frequency_cm-1": 282, "symmetry": "Eu (⊥ c)", "relative_intensity": 0, "raman_active": false, "kinetic_energy": "H 47%, Li 25%, B 15%"}, {"frequency_cm-1": 292, "symmetry": "Eg", "relative_intensity": null, "raman_active": true, "kinetic_energy": "Li 31%, H 30%, B 26%"}, {"frequency_cm-1": 301, "symmetry": "Au (∥ c)", "relative_intensity": 4, "raman_active": false, "kinetic_energy": "H 78%", "motion": "turns BH₄ groups"}, {"frequency_cm-1": 311, "symmetry": "Eu (⊥ c)", "relative_intensity": 2, "raman_active": false, "kinetic_energy": "N 40%, Li 33%, H 16%"}, {"frequency_cm-1": 312, "symmetry": "Eg", "relative_intensity": null, "raman_active": true, "kinetic_energy": "H 44%, Li 30%, B 18%"}, {"frequency_cm-1": 314, "symmetry": "Eu (⊥ c)", "relative_intensity": 2, "raman_active": false, "kinetic_energy": "Li 33%, N 28%, B 21%"}, {"frequency_cm-1": 314, "symmetry": "Ag", "relative_intensity": null, "raman_active": true, "kinetic_energy": "N 39%, H 25%, Li 24%"}, {"frequency_cm-1": 322, "symmetry": "Ag", "relative_intensity": null, "raman_active": true, "kinetic_energy": "H 59%, N 15%"}, {"frequency_cm-1": 325, "symmetry": "Au (∥ c)", "relative_intensity": 2, "raman_active": false, "kinetic_energy": "B 53%, H 23%, N 18%", "motion": "shifts BH₄ groups"}, {"frequency_cm-1": 335, "symmetry": "Eg", "relative_intensity": null, "raman_active": true, "kinetic_energy": "H 33%, Li 30%, B 26%"}, {"frequency_cm-1": 341, "symmetry": "Ag", "relative_intensity": null, "raman_active": true, "kinetic_energy": "Li 53%, B 21%, H 16%"}, {"frequency_cm-1": 346, "symmetry": "Au (∥ c)", "relative_intensity": 2, "raman_active": false, "kinetic_energy": "Li 44%, N 28%, H 23%"}, {"frequency_cm-1": 348, "symmetry": "Eu (⊥ c)", "relative_intensity": 72, "raman_active": false, "kinetic_energy": "Li 58%, N 18%"}, {"frequency_cm-1": 367, "symmetry": "Eu (⊥ c)", "relative_intensity": 21, "raman_active": false, "kinetic_energy": "Li 61%, N 20%, H 16%"}, {"frequency_cm-1": 371, "symmetry": "Eg", "relative_intensity": null, "raman_active": true, "kinetic_energy": "Li 69%, N 16%"}, {"frequency_cm-1": 372, "symmetry": "Ag", "relative_intensity": null, "raman_active": true, "kinetic_energy": "Li 72%, N 23%"}, {"frequency_cm-1": 380, "symmetry": "Au (∥ c)", "relative_intensity": 28, "raman_active": false, "kinetic_energy": "Li 47%, N 31%, H 20%"}, {"frequency_cm-1": 389, "symmetry": "Eu (⊥ c)", "relative_intensity": 92, "raman_active": false, "kinetic_energy": "Li 47%, N 28%, H 24%"}, {"frequency_cm-1": 393, "symmetry": "Eg", "relative_intensity": null, "raman_active": true, "kinetic_energy": "Li 56%, N 29%"}, {"frequency_cm-1": 417, "symmetry": "Au (∥ c)", "relative_intensity": 2, "raman_active": false, "kinetic_energy": "Li 41%, H 30%, N 27%"}, {"frequency_cm-1": 418, "symmetry": "Eu (⊥ c)", "relative_intensity": 19, "raman_active": false, "kinetic_energy": "Li 42%, H 41%"}, {"frequency_cm-1": 420, "symmetry": "Eg", "relative_intensity": null, "raman_active": true, "kinetic_energy": "Li 43%, N 38%, H 17%"}, {"frequency_cm-1": 427, "symmetry": "Ag", "relative_intensity": null, "raman_active": true, "kinetic_energy": "Li 61%, N 31%"}, {"frequency_cm-1": 432, "symmetry": "Au (∥ c)", "relative_intensity": 0, "raman_active": false, "kinetic_energy": "H 77%, Li 17%", "motion": "turns BH₄ groups"}, {"frequency_cm-1": 434, "symmetry": "Eu (⊥ c)", "relative_intensity": 4, "raman_active": false, "kinetic_energy": "H 62%, Li 32%", "motion": "turns BH₄ groups"}, {"frequency_cm-1": 444, "symmetry": "Ag", "relative_intensity": null, "raman_active": true, "kinetic_energy": "H 46%, Li 41%"}, {"frequency_cm-1": 469, "symmetry": "Eg", "relative_intensity": null, "raman_active": true, "kinetic_energy": "H 92%", "motion": "turns BH₄ groups"}, {"frequency_cm-1": 469, "symmetry": "Ag", "relative_intensity": null, "raman_active": true, "kinetic_energy": "H 81%", "motion": "turns BH₄ groups"}, {"frequency_cm-1": 470, "symmetry": "Au (∥ c)", "relative_intensity": 19, "raman_active": false, "kinetic_energy": "Li 79%"}, {"frequency_cm-1": 483, "symmetry": "Eu (⊥ c)", "relative_intensity": 5, "raman_active": false, "kinetic_energy": "H 86%", "motion": "turns BH₄ groups"}, {"frequency_cm-1": 484, "symmetry": "Au (∥ c)", "relative_intensity": 2, "raman_active": false, "kinetic_energy": "H 83%", "motion": "turns BH₄ groups"}, {"frequency_cm-1": 486, "symmetry": "Ag", "relative_intensity": null, "raman_active": true, "kinetic_energy": "Li 73%"}, {"frequency_cm-1": 489, "symmetry": "Eg", "relative_intensity": null, "raman_active": true, "kinetic_energy": "H 88%", "motion": "turns BH₄ groups"}, {"frequency_cm-1": 510, "symmetry": "Au (∥ c)", "relative_intensity": 10, "raman_active": false, "kinetic_energy": "Li 57%, H 28%"}, {"frequency_cm-1": 511, "symmetry": "Eu (⊥ c)", "relative_intensity": 27, "raman_active": false, "kinetic_energy": "Li 70%, H 16%"}, {"frequency_cm-1": 518, "symmetry": "Ag", "relative_intensity": null, "raman_active": true, "kinetic_energy": "H 87%", "motion": "turns BH₄ groups"}, {"frequency_cm-1": 519, "symmetry": "Eg", "relative_intensity": null, "raman_active": true, "kinetic_energy": "Li 68%, H 22%"}, {"frequency_cm-1": 658, "symmetry": "Ag", "relative_intensity": null, "raman_active": true, "kinetic_energy": "H 87%", "motion": "turns NH₂ groups"}, {"frequency_cm-1": 659, "symmetry": "Eu (⊥ c)", "relative_intensity": 6, "raman_active": false, "kinetic_energy": "H 88%", "motion": "turns NH₂ groups"}, {"frequency_cm-1": 668, "symmetry": "Eg", "relative_intensity": null, "raman_active": true, "kinetic_energy": "H 84%", "motion": "turns NH₂ groups"}, {"frequency_cm-1": 668, "symmetry": "Au (∥ c)", "relative_intensity": 0, "raman_active": false, "kinetic_energy": "H 87%", "motion": "turns NH₂ groups"}, {"frequency_cm-1": 702, "symmetry": "Ag", "relative_intensity": null, "raman_active": true, "kinetic_energy": "H 89%", "motion": "turns NH₂ groups"}, {"frequency_cm-1": 702, "symmetry": "Eg", "relative_intensity": null, "raman_active": true, "kinetic_energy": "H 83%", "motion": "turns NH₂ groups"}, {"frequency_cm-1": 718, "symmetry": "Eu (⊥ c)", "relative_intensity": 29, "raman_active": false, "kinetic_energy": "H 89%", "motion": "turns NH₂ groups"}, {"frequency_cm-1": 742, "symmetry": "Au (∥ c)", "relative_intensity": 1, "raman_active": false, "kinetic_energy": "H 85%", "motion": "turns NH₂ groups"}, {"frequency_cm-1": 1094, "symmetry": "Au (∥ c)", "relative_intensity": 0, "raman_active": false, "kinetic_energy": "H 85%", "motion": "bends BH₄ groups"}, {"frequency_cm-1": 1095, "symmetry": "Ag", "relative_intensity": null, "raman_active": true, "kinetic_energy": "H 85%, B 15%", "motion": "bends BH₄ groups"}, {"frequency_cm-1": 1097, "symmetry": "Eu (⊥ c)", "relative_intensity": 6, "raman_active": false, "kinetic_energy": "H 85%, B 15%", "motion": "bends BH₄ groups"}, {"frequency_cm-1": 1099, "symmetry": "Eg", "relative_intensity": null, "raman_active": true, "kinetic_energy": "H 85%", "motion": "bends BH₄ groups"}, {"frequency_cm-1": 1147, "symmetry": "Ag", "relative_intensity": null, "raman_active": true, "kinetic_energy": "H 86%", "motion": "bends BH₄ groups"}, {"frequency_cm-1": 1148, "symmetry": "Eu (⊥ c)", "relative_intensity": 1, "raman_active": false, "kinetic_energy": "H 87%", "motion": "bends BH₄ groups"}, {"frequency_cm-1": 1151, "symmetry": "Au (∥ c)", "relative_intensity": 11, "raman_active": false, "kinetic_energy": "H 86%", "motion": "bends BH₄ groups"}, {"frequency_cm-1": 1153, "symmetry": "Eg", "relative_intensity": null, "raman_active": true, "kinetic_energy": "H 87%", "motion": "bends BH₄ groups"}, {"frequency_cm-1": 1206, "symmetry": "Ag", "relative_intensity": null, "raman_active": true, "kinetic_energy": "H 86%", "motion": "bends BH₄ groups"}, {"frequency_cm-1": 1206, "symmetry": "Eu (⊥ c)", "relative_intensity": 18, "raman_active": false, "kinetic_energy": "H 86%", "motion": "bends BH₄ groups"}, {"frequency_cm-1": 1209, "symmetry": "Au (∥ c)", "relative_intensity": 2, "raman_active": false, "kinetic_energy": "H 86%", "motion": "bends BH₄ groups"}, {"frequency_cm-1": 1211, "symmetry": "Eg", "relative_intensity": null, "raman_active": true, "kinetic_energy": "H 86%", "motion": "bends BH₄ groups"}, {"frequency_cm-1": 1266, "symmetry": "Eu (⊥ c)", "relative_intensity": 3, "raman_active": false, "kinetic_energy": "H 97%", "motion": "bends BH₄ groups"}, {"frequency_cm-1": 1269, "symmetry": "Au (∥ c)", "relative_intensity": 2, "raman_active": false, "kinetic_energy": "H 98%", "motion": "bends BH₄ groups"}, {"frequency_cm-1": 1271, "symmetry": "Eg", "relative_intensity": null, "raman_active": true, "kinetic_energy": "H 97%", "motion": "bends BH₄ groups"}, {"frequency_cm-1": 1275, "symmetry": "Ag", "relative_intensity": null, "raman_active": true, "kinetic_energy": "H 98%", "motion": "bends BH₄ groups"}, {"frequency_cm-1": 1339, "symmetry": "Au (∥ c)", "relative_intensity": 0, "raman_active": false, "kinetic_energy": "H 100%", "motion": "bends BH₄ groups"}, {"frequency_cm-1": 1341, "symmetry": "Ag", "relative_intensity": null, "raman_active": true, "kinetic_energy": "H 100%", "motion": "bends BH₄ groups"}, {"frequency_cm-1": 1344, "symmetry": "Eu (⊥ c)", "relative_intensity": 0, "raman_active": false, "kinetic_energy": "H 100%", "motion": "bends BH₄ groups"}, {"frequency_cm-1": 1344, "symmetry": "Eg", "relative_intensity": null, "raman_active": true, "kinetic_energy": "H 100%", "motion": "bends BH₄ groups"}, {"frequency_cm-1": 1545, "symmetry": "Eg", "relative_intensity": null, "raman_active": true, "kinetic_energy": "H 92%", "motion": "bends NH₂ groups"}, {"frequency_cm-1": 1552, "symmetry": "Eu (⊥ c)", "relative_intensity": 9, "raman_active": false, "kinetic_energy": "H 92%", "motion": "bends NH₂ groups"}, {"frequency_cm-1": 1553, "symmetry": "Ag", "relative_intensity": null, "raman_active": true, "kinetic_energy": "H 92%", "motion": "bends NH₂ groups"}, {"frequency_cm-1": 1565, "symmetry": "Au (∥ c)", "relative_intensity": 13, "raman_active": false, "kinetic_energy": "H 92%", "motion": "bends NH₂ groups"}, {"frequency_cm-1": 2358, "symmetry": "Au (∥ c)", "relative_intensity": 10, "raman_active": false, "kinetic_energy": "H 98%", "motion": "stretches B–H"}, {"frequency_cm-1": 2359, "symmetry": "Ag", "relative_intensity": null, "raman_active": true, "kinetic_energy": "H 99%", "motion": "stretches B–H"}, {"frequency_cm-1": 2360, "symmetry": "Eg", "relative_intensity": null, "raman_active": true, "kinetic_energy": "H 99%", "motion": "stretches B–H symmetrically"}, {"frequency_cm-1": 2363, "symmetry": "Eu (⊥ c)", "relative_intensity": 7, "raman_active": false, "kinetic_energy": "H 99%", "motion": "stretches B–H"}, {"frequency_cm-1": 2397, "symmetry": "Au (∥ c)", "relative_intensity": 54, "raman_active": false, "kinetic_energy": "H 92%", "motion": "stretches B–H antisymmetrically"}, {"frequency_cm-1": 2401, "symmetry": "Eu (⊥ c)", "relative_intensity": 37, "raman_active": false, "kinetic_energy": "H 92%", "motion": "stretches B–H antisymmetrically"}, {"frequency_cm-1": 2411, "symmetry": "Ag", "relative_intensity": null, "raman_active": true, "kinetic_energy": "H 92%", "motion": "stretches B–H antisymmetrically"}, {"frequency_cm-1": 2414, "symmetry": "Ag", "relative_intensity": null, "raman_active": true, "kinetic_energy": "H 91%", "motion": "stretches B–H antisymmetrically"}, {"frequency_cm-1": 2415, "symmetry": "Eg", "relative_intensity": null, "raman_active": true, "kinetic_energy": "H 91%", "motion": "stretches B–H antisymmetrically"}, {"frequency_cm-1": 2418, "symmetry": "Eg", "relative_intensity": null, "raman_active": true, "kinetic_energy": "H 90%", "motion": "stretches B–H antisymmetrically"}, {"frequency_cm-1": 2418, "symmetry": "Eu (⊥ c)", "relative_intensity": 100, "raman_active": false, "kinetic_energy": "H 91%", "motion": "stretches B–H antisymmetrically"}, {"frequency_cm-1": 2423, "symmetry": "Au (∥ c)", "relative_intensity": 3, "raman_active": false, "kinetic_energy": "H 90%", "motion": "stretches B–H antisymmetrically"}, {"frequency_cm-1": 2431, "symmetry": "Ag", "relative_intensity": null, "raman_active": true, "kinetic_energy": "H 90%", "motion": "stretches B–H antisymmetrically"}, {"frequency_cm-1": 2444, "symmetry": "Au (∥ c)", "relative_intensity": 23, "raman_active": false, "kinetic_energy": "H 91%", "motion": "stretches B–H antisymmetrically"}, {"frequency_cm-1": 2446, "symmetry": "Eu (⊥ c)", "relative_intensity": 33, "raman_active": false, "kinetic_energy": "H 90%", "motion": "stretches B–H antisymmetrically"}, {"frequency_cm-1": 2450, "symmetry": "Eg", "relative_intensity": null, "raman_active": true, "kinetic_energy": "H 90%", "motion": "stretches B–H antisymmetrically"}, {"frequency_cm-1": 3421, "symmetry": "Eu (⊥ c)", "relative_intensity": 0, "raman_active": false, "kinetic_energy": "H 95%", "motion": "stretches N–H symmetrically"}, {"frequency_cm-1": 3422, "symmetry": "Ag", "relative_intensity": null, "raman_active": true, "kinetic_energy": "H 95%", "motion": "stretches N–H symmetrically"}, {"frequency_cm-1": 3422, "symmetry": "Eg", "relative_intensity": null, "raman_active": true, "kinetic_energy": "H 95%", "motion": "stretches N–H symmetrically"}, {"frequency_cm-1": 3422, "symmetry": "Au (∥ c)", "relative_intensity": 1, "raman_active": false, "kinetic_energy": "H 95%", "motion": "stretches N–H symmetrically"}, {"frequency_cm-1": 3489, "symmetry": "Eu (⊥ c)", "relative_intensity": 0, "raman_active": false, "kinetic_energy": "H 92%", "motion": "stretches N–H antisymmetrically"}, {"frequency_cm-1": 3490, "symmetry": "Eg", "relative_intensity": null, "raman_active": true, "kinetic_energy": "H 92%", "motion": "stretches N–H antisymmetrically"}, {"frequency_cm-1": 3490, "symmetry": "Au (∥ c)", "relative_intensity": 0, "raman_active": false, "kinetic_energy": "H 92%", "motion": "stretches N–H antisymmetrically"}, {"frequency_cm-1": 3491, "symmetry": "Ag", "relative_intensity": null, "raman_active": true, "kinetic_energy": "H 92%", "motion": "stretches N–H antisymmetrically"}]}, "ground_state": {"method": "r²SCAN", "program": "dft", "energy_above_hull_meV_per_atom": 17, "magnetic_order": "none"}, "notes_on_the_results": {"notes": ["The second strongest line, at 389 cm⁻¹, is 92% as strong as the strongest, so a small error could make them change places.", "The Born charges, as means over directions and each element's atoms, are 0.95 for Li, 0.14 for B, −1.16 for N and −0.15 for H. A line's dipole needn't follow from the mean Born charges, since their principal values run from −1.58 to −0.85 for N and from −0.59 to 0.36 for H."]}, "run_times": {"this_property": ["r²SCAN DFPT Γ-point phonons, permittivity and Born charges with their ground state (60 atoms, 3×3×3 k-mesh, further k-points of its own for the field's response): 2.3 min on 16 vCPUs (Intel Xeon)."]}}